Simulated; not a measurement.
{"formula": "NaMgCo2F8", "space_group": "Cmmm", "property": "band gap", "method": {"name": "HSE06, without phonons or spin–orbit coupling", "program": "dft", "known_error": "In our tests on 44 magnetic insulators of 3d metals, HSE06 missed the measured gap, mostly an edge of absorption, by 0.7 eV on average, and was usually too wide."}, "notes": ["Whether the gap is direct is judged in the zone of the magnetic cell, which is twice as large as the crystal's primitive cell and folds its bands.", "HSE06 can hold up moments and open a false gap in a compound that is really a metal, as many with one d electron or a mixed valence are.", "The remaining notes are on the crystal's structure and ground state.", "r²SCAN+U can choose the wrong magnetic order, or give one to a crystal that really has none."], "values": {"band_gap_eV": 0.57, "gap_type": "indirect", "least_direct_gap_eV": 0.61, "sizes_of_the_largest_moments_within_atomic_spheres_μB": {"Co": 2.94, "F": 0.13}}, "structure": {"cell": {"a": 6.544, "b": 6.753, "c": 6.324}, "sites": [["Na", "2a", 0, 0, 0], ["Mg", "2d", 0, 0, 0.5], ["Co", "4l", 0, 0.5, 0.2512], ["F", "4i", 0, 0.3226, 0], ["F", "4j", 0, 0.3038, 0.5], ["F", "8o", 0.2086, 0, 0.2746]], "relaxed_in": "r²SCAN+U (U = 2.3 eV on Co)", "starting_structure": "a calculated one from the Alexandria database"}, "ground_state": {"method": "r²SCAN+U", "program": "dft", "energy_above_hull_meV_per_atom": 30, "band_gap_eV": 0.15, "magnetic_order": "antiferromagnetic"}, "run_times": {"this_property": ["HSE06 single point with band energies, 3 runs (24 atoms, 30 k-points, spin-polarised): from 40 s to 75 s (both of those: bands at 6 k-points) on 16 vCPUs, summing to 2.6 min.", "PBEsol+U single point, 2 runs (24 atoms, 12 k-points, spin-polarised): 12 to 21 s each on 4 vCPUs (Intel Xeon).", "PBEsol+U search for the lowest filling of the orbitals (24 atoms, 12 k-points, spin-polarised, light settings): 2.1 min on 4 vCPUs (Intel Xeon).", "Together these used 52 vCPU-minutes."]}}